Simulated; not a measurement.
{"series": "Al(CH3)2BrCl* → Al(CH3)2Br* + Cl*, on the clean faces of conductors", "what_changes": "the face", "about": "These values are gathered from the members' own records, and the series may have further members that aren't given here. A pair of members is compared in the methods that have both. The methods disagree on it if two put it in opposite orders, each by more than any stated margin, and it's otherwise too close to tell if one is within that margin. Signs are counted likewise. A percentage is null where the mean size is within the margin. Agreement between methods doesn't show that they're right.", "quantities": [{"quantity": "the reaction's energy, in eV", "methods_and_checks": ["Plane-wave PAW DFT. rev-vdW-DF2 made the structures and vibrations, from starts that learned potentials proposed, and r²SCAN+rVV10, optB88-vdW and RPBE are single points on those structures. optB88-vdW is close kin to rev-vdW-DF2, so their agreement shows little, and RPBE has no dispersion, so it binds large fragments too weakly. A star marks what is adsorbed. Each fragment is alone in its cell on a clean face, where a film that grows is crowded and rough. Energies are electronic, with no zero-point energy unless they say so. Against 9 binding energies of H, O and small molecules on Ru, Rh and Ir, derived from measurements, the mean absolute error was 0.33 eV (29% of the mean size) in rev-vdW-DF2, 0.49 (43%) in r²SCAN+rVV10, 0.33 (29%) in optB88-vdW and 0.29 (25%) in RPBE. In rev-vdW-DF2, all of them were too strong. RPBE's error is mostly that of NH₃ and two alkanes, which it binds too weakly or not at all. In rev-vdW-DF2, 7 differences between them of over 0.2 eV (0.61 on average) were 25% off, and 100% had the right sign. So rev-vdW-DF2 missed our pass mark (0.2 eV and 25%, with differences under 50% off and 85% right in sign). Trends between faces are barely tested. No measured case had a halogen, a precursor or a large ligand, or was on Mo or a compound. In all 26 whole reactions that were checked against tabulated enthalpies (of metal halides, carbonyls and RuO₄), all four methods put the way from the gaseous precursor to the film too far uphill, by a mean 1.6 to 1.9 eV a molecule (47% to 57% of the mean size). Their spread doesn't show this error, and how it's shared among the steps is unknown."], "members": [{"member": "Al₃Sc(111)", "rev-vdW-DF2": -0.33, "r²SCAN+rVV10": -0.36, "optB88-vdW": -0.27, "RPBE": -0.21}, {"member": "Al₃Ta(110)", "rev-vdW-DF2": -0.22, "r²SCAN+rVV10": -0.32, "optB88-vdW": -0.08, "RPBE": 0.0}, {"member": "Al₃Ti(110)", "rev-vdW-DF2": 0.05, "r²SCAN+rVV10": 0.04, "optB88-vdW": 0.18, "RPBE": 0.26}, {"member": "D0₂₃-ZrAl₃(110)", "rev-vdW-DF2": -0.44, "r²SCAN+rVV10": -0.52, "optB88-vdW": -0.28, "RPBE": -0.19}, {"member": "γ-TiAl(110)", "rev-vdW-DF2": -0.03, "r²SCAN+rVV10": -0.11, "optB88-vdW": 0.1, "RPBE": 0.19}], "agreement": {"margin": 0.05, "all methods but RPBE": {"on_each_member's_sign": {"agree": 3, "disagree": 1, "too_close_to_tell": 1}, "on_each_pair's_order": {"agree": 8, "disagree": 0, "too_close_to_tell": 2}}, "all methods": {"on_each_member's_sign": {"agree": 2, "disagree": 1, "too_close_to_tell": 2}, "on_each_pair's_order": {"agree": 8, "disagree": 0, "too_close_to_tell": 2}}, "r²SCAN+rVV10 against rev-vdW-DF2": {"on_each_member's_sign": {"agree": 3, "disagree": 0, "too_close_to_tell": 2}, "on_each_pair's_order": {"agree": 9, "disagree": 0, "too_close_to_tell": 1}, "mean_difference": -0.06, "mean_absolute_difference_as_percent_of_the_mean_size": 28.0, "mean_absolute_difference_in_changes_between_members_as_percent_of_their_mean_size": 18.0}, "optB88-vdW against rev-vdW-DF2": {"on_each_member's_sign": {"agree": 3, "disagree": 0, "too_close_to_tell": 2}, "on_each_pair's_order": {"agree": 9, "disagree": 0, "too_close_to_tell": 1}, "mean_difference": 0.124, "mean_absolute_difference_as_percent_of_the_mean_size": 57.9, "mean_absolute_difference_in_changes_between_members_as_percent_of_their_mean_size": 16.4}, "RPBE against rev-vdW-DF2": {"on_each_member's_sign": {"agree": 2, "disagree": 0, "too_close_to_tell": 3}, "on_each_pair's_order": {"agree": 9, "disagree": 0, "too_close_to_tell": 1}, "mean_difference": 0.204, "mean_absolute_difference_as_percent_of_the_mean_size": 95.3, "mean_absolute_difference_in_changes_between_members_as_percent_of_their_mean_size": 21.1}}}, {"quantity": "the barrier, as the rise from the reactants to the highest of them, the top and the products, in eV", "methods_and_checks": ["Plane-wave PAW DFT. rev-vdW-DF2 made the structures and vibrations, from starts that learned potentials proposed, and r²SCAN+rVV10, optB88-vdW and RPBE are single points on those structures. optB88-vdW is close kin to rev-vdW-DF2, so their agreement shows little, and RPBE has no dispersion, so it binds large fragments too weakly. A star marks what is adsorbed. Each fragment is alone in its cell on a clean face, where a film that grows is crowded and rough. Energies are electronic, with no zero-point energy unless they say so. Against 15 barriers of small molecules on Ru, Rh, Ir and NiAl, derived from measurements (three are those of functionals that match molecular beams, one of them RPBE), the mean absolute error was 0.41 eV (46% of the mean size) in rev-vdW-DF2, 0.50 (55%) in r²SCAN+rVV10, 0.35 (39%) in optB88-vdW and 0.16 (18%) in RPBE. On average rev-vdW-DF2 put the 7 from the gas 0.56 eV (77%) too low, the 5 splittings on the surface 0.29 eV (31%) too low and the 3 recombinations 0.28 eV (22%) too high. In rev-vdW-DF2, 29 differences between them of over 0.2 eV (0.87 on average) were 58% off, and 86% had the right sign. So rev-vdW-DF2 missed our pass mark (0.2 eV and 25%, with differences under 50% off and 85% right in sign). RPBE met it. Trends between faces are barely tested. No measured case had a halogen, a precursor or a large ligand, or was on Mo or a silicide. In all 26 whole reactions that were checked against tabulated enthalpies (of metal halides, carbonyls and RuO₄), all four methods put the way from the gaseous precursor to the film too far uphill, by a mean 1.6 to 1.9 eV a molecule (47% to 57% of the mean size). Their spread doesn't show this error, and how it's shared among the steps is unknown."], "members": [{"member": "Al₃Sc(111)", "rev-vdW-DF2": 0.16, "r²SCAN+rVV10": 0.18, "optB88-vdW": 0.18, "RPBE": 0.24}, {"member": "Al₃Ta(110)", "rev-vdW-DF2": 0.56, "r²SCAN+rVV10": 0.61, "optB88-vdW": 0.58, "RPBE": 0.73}, {"member": "Al₃Ti(110)", "note": "On the lowest proposed path DFT couldn't converge this step's saddle, so the barrier is only an estimate, which may be too high or too low. Further bonds part past its top. ", "r²SCAN+rVV10": 0.56, "optB88-vdW": 0.59, "RPBE": 0.69}, {"member": "D0₂₃-ZrAl₃(110)", "rev-vdW-DF2": 0.47, "r²SCAN+rVV10": 0.54, "optB88-vdW": 0.49, "RPBE": 0.6}, {"member": "γ-TiAl(110)", "note": "On the lowest proposed path DFT found no saddle, and its start relaxed straight to the products. ", "r²SCAN+rVV10": 0.6, "optB88-vdW": 0.64, "RPBE": 0.92}]}]}